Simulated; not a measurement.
{"formula": "NaPuBr6", "space_group": "R-3", "property": "magnetic ground state among collinear orders", "method": {"name": "r²SCAN+rVV10", "program": "dft", "known_error": "On compounds of Ce, Yb and the actinides in our tests, it told rightly whether a magnet has a net moment or is an antiferromagnet in 29 of 41, and gave moments to 30 of 43 that have no magnetic order."}, "notes": ["The moments are spins alone, and a site's is that within a sphere whose radius is about 0.4 of its atom's shortest bond.", "The values with spin–orbit coupling rest on a further run, with no atom moved and the spins started along c. All the others leave it out. A small change in an actinide's spin doesn't show that the coupling matters little.", "A partly filled 5f shell has several states in r²SCAN, and a calculation can end in one that is up to 0.1 eV per atom above the lowest, with another gap and another ranking of the magnetic orders.", "The moments on plutonium are the spins alone, without the orbital moment, which opposes the spin and is usually as large or larger. The real moments on plutonium, and their order, may be quite different, or they may vanish.", "r²SCAN puts the filled 5f levels of plutonium too high and the empty ones too low, so the real gap may be much wider than r²SCAN's, as it was by 1.5 to 2 eV in our tests of three dioxides."], "caution": "Some of these results are doubtful; see the notes after them.", "structure": {"cell": {"a": 6.829, "c": 19.056}, "sites": [["Na", "3a", 0, 0, 0], ["Pu", "3b", 0, 0, 0.5], ["Br", "18f", 0.0248, 0.3326, 0.4191]], "relaxed_in": "r²SCAN+rVV10", "starting_structure": "a calculated one from the Alexandria database"}, "values": {"magnetic_order": "antiferromagnetic", "kind_of_order_is_decided_in_this_method": true, "net_moment_μB_per_formula_unit": 0.0, "site_moments_μB": {"Pu": [3.5, -3.5], "Br": [0.09, -0.09]}, "with_spin_orbit": {"sizes_of_spin_moments_μB": {"Pu": 3.24}}, "without_it_on_the_same_k_points": {"sizes_of_spin_moments_μB": {"Pu": 3.5}}, "list_of_orders": [{"order": "the ground state's order (spins opposed in 2/3 of the Pu–Pu pairs at 6.83 Å and 1/3 at 7.48 Å)", "energy_meV_per_magnetic_atom": -2.2}, {"order": "spins opposed in 2/3 of the Pu–Pu pairs at 6.83 Å and 2/3 at 7.48 Å", "energy_meV_per_magnetic_atom": -2.0}, {"order": "spins opposed in none of the Pu–Pu pairs at 6.83 Å and all at 7.48 Å", "energy_meV_per_magnetic_atom": -0.5}, {"order": "parallel spins", "energy_meV_per_magnetic_atom": 0}]}, "ground_state": {"method": "r²SCAN+rVV10", "program": "dft", "energy_above_hull_meV_per_atom": 74}, "notes_on_the_results": {"notes": ["By their coarse meshes of k-points, the list's energies can be several meV off.", "Spins are opposed in 2/3 of the Pu–Pu pairs at 6.83 Å and in 1/3 at 7.48 Å. The spins form alternating (101) layers, 5.6 Å apart. With its spins parallel, the net moment is 3.00 μB per formula unit, which counts the spin outside the spheres too.", "This is the lowest state found from four collinear starts. The list's distances and energies, per Pu, are from rougher runs with fewer k-points, on the structure relaxed from parallel spins. With the full k-points, and relaxed only where that promised a gain, this state lies 2.4 meV per Pu below parallel spins. Relaxing this order promised next to no gain, so its structure is the one to which the parallel start relaxed."]}}